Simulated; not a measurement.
{"formula": "ScZn2Al", "space_group": "Amm2", "property": "orbital make-up of the electronic states", "method": {"name": "r²SCAN, with Löwdin's projections of the states", "program": "our DFT code", "known_error": "In our tests on 61 crystals, our DFT code and VASP agreed within 0.05 eV on a centre and 1 point on a share nine times in ten, but another choice of orbitals often changes a share by 10 to 60% of itself, and typically moves a centre by 0.1 eV, or by 0.3 for an early metal's d and 0.7 for a metal's p."}, "notes": ["Our DFT code projects the states on free atoms' orbitals, made orthogonal by Löwdin's method, and our own script averages over energy, so counts and shares are approximate.", "A shell's centre is the mean energy of the middle 80% of its filled states, over all its element's atoms, and its marks are the means around their 10% and 90% points. Its count includes its share of the bonds, so a formally empty shell has one too.", "In our tests against measurement (in arXiv:1505.05245 and arXiv:2007.11150), r²SCAN put the d states of Zn and Cd 1.6 to 3.2 eV too high.", "Energies are from the Fermi level, and states are counted down to −17 eV. A shell may have gaps between its marks, so its centre is a mean and needn't be a level. Weight in a distant band can pull a mark far out, and the centre too.", "Densities of states are of both spins, and are converged to about 5%, except beside narrow peaks and in dips. Those at the Fermi level are averaged over about 0.1 eV, so beside a steep edge they take in its tail.", "The rest of the states lies in shells that aren't named, such as most elements' outer s, or in no orbital, as between the atoms. Most metals' empty p shells aren't projected on, so their neighbours' counts and shares take in part of that weight.", "The d shell of Sc is wide enough to take in part of the neighbours' states, so its weight in the filled states and at the Fermi level can be too high."], "values": {"filled_shells": {"Sc 3d": {"electrons_per_atom": 2.3, "centre_eV": -1.75, "lower_mark_eV": -5.3, "upper_mark_eV": -0.2}, "Zn 3d": {"electrons_per_atom": 9.9, "centre_eV": -7.54, "lower_mark_eV": -7.9, "upper_mark_eV": -7.2}, "Al 3p": {"electrons_per_atom": 2.9, "centre_eV": -3.31, "lower_mark_eV": -7.4, "upper_mark_eV": -0.8}}, "states_at_the_fermi_level_per_eV_per_atom": 0.5, "mean_states_per_eV_per_atom_in_ranges_from_the_fermi_level": {"−1.5 to 0 eV": 0.45, "−0.3 to 0 eV": 0.49, "0 to 0.3 eV": 0.37, "0 to 1.5 eV": 0.39}, "shares_at_the_fermi_level_percent": {"Sc 3d": 54, "Al 3p": 17, "Zn 3d": 2, "the rest": 27}, "states_at_the_fermi_level_per_eV_per_atom_of_its_element": {"Sc 3d": 1.09, "Zn 3d": 0.016, "Al 3p": 0.34}}, "structure": {"cell": {"a": 4.425, "b": 5.864, "c": 10.119}, "sites": [["Sc", "2a", 0, 0, 0], ["Sc", "2b", 0.5, 0, 0.3382], ["Zn", "2a", 0, 0, 0.5065], ["Zn", "2b", 0.5, 0, 0.8301], ["Zn", "4d", 0, 0.2424, 0.7487], ["Al", "4e", 0.5, 0.2394, 0.5926]], "relaxed_in": "r²SCAN", "starting_structure": "a calculated one from the Open Quantum Materials Database"}, "ground_state": {"method": "r²SCAN", "program": "our DFT code", "energy_above_hull_meV_per_atom": 48, "magnetic_order": "none"}, "notes_on_the_results": {"notes": ["Within 1.5 eV of the Fermi level the density of states, per eV and atom and averaged over about 0.1 eV, is highest (0.56) at −0.05 eV. Within 1.5 eV of the Fermi level it is lowest (0.32) at +0.25 eV."]}, "run_times": {"this_property": ["Our DFT code, r²SCAN single point with density of states (8 atoms, 392 k-points, 2,535-point k-mesh for the density of states): 30 s on 16 vCPUs (Intel Xeon)."]}}